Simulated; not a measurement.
{"formula": "NiV2O6", "space_group": "P-1", "property": "phonon spectrum", "method": {"name": "harmonic phonons by finite displacements in r²SCAN+U", "program": "The DFT code for the forces and phonopy 4.13 for the interpolation, with our own scripts for the force constants and sums", "known_error": "In our tests of r²SCAN on magnetic insulators, mostly with a U, the highest optical frequency at Γ, without any longitudinal shift, was typically 1% from the measured one and at worst 35% (17 crystals), and the entropy, which lacks the spins' part, up to 22% too low (4)."}, "notes": ["The force constants are from frozen waves at 8 distinct wavevectors, on a superlattice that is at least 9 Å across.", "The LO–TO splitting is from Born charges and ε∞ found by perturbation theory with PBEsol+U, on the crystal as relaxed in PBEsol+U, with a U of 6.2 eV on Ni and 2.4 eV on V, so the longitudinal modes and the highest frequency are less sure than the rest.", "The optical frequencies at Γ are without the shift of the longitudinal modes.", "On a superlattice under 10 Å across the displacements may be off by 5% or more, since it has few of the long waves on which they rest.", "The sums over the modes are given whether or not the crystal survives to each temperature, and leave out anharmonicity, thermal expansion and the spins' part.", "An instability between the calculated wavevectors could be missed, as could a weak one to a uniform strain.", "The Debye temperature is that of a Debye spectrum with the same mean frequency, and can lie far from the usual one, which rests on the sound waves.", "The dispersion's lines are in the reciprocal axes of the conventional cell, and run from Γ up to the wave that doubles the primitive cell. A point with * is interpolated, which is least sure for the lowest branches, and can make a real mode imaginary. At ζ = 0 the longitudinal modes have their shift for that direction. On a superlattice under 10 Å across, a low mode with * can be off by half or more, as one was in our test of HfVGe.", "Wavevectors q are in the reciprocal axes of the conventional cell.", "The remaining notes are on the crystal's structure and ground state.", "In our tests on oxides of divalent Mn or Ni, the gap in r²SCAN with a U was mostly too narrow, by up to 1.8 eV.", "r²SCAN+U can choose the wrong magnetic order, or give one to a crystal that really has none."], "caution": "The crystal's structure or ground state is in some doubt; see the notes after the results.", "values": {"has_imaginary_modes": false, "highest_frequency_cm-1": 1033, "optical_frequencies_at_gamma_cm-1": [112, 130, 140, 142, 144, 145, 153, 173, 179, 184, 186, 190, 194, 196, 202, 204, 216, 227, 229, 235, 240, 243, 243, 253, 257, 267, 267, 275, 282, 302, 307, 314, 315, 322, 328, 334, 338, 348, 350, 357, 367, 369, 376, 385, 390, 391, 402, 420, 422, 426, 437, 437, 452, 460, 469, 482, 502, 527, 545, 562, 593, 610, 674, 698, 722, 745, 770, 790, 810, 826, 840, 842, 868, 878, 971, 974, 1003, 1004], "highest_longitudinal_frequency_at_gamma_cm-1": 1033, "frequencies_at_zone_boundary_cm-1": {"q = (0, 0, 1/2)": [64, 67, 78, 84, 114, 118, 140, 147, 162, 166, 168, 173, 179, 187, 191, 195, 198, 200, 213, 215, 218, 224, 234, 240, 245, 252, 252, 264, 270, 275, 288, 289, 293, 298, 314, 318, 327, 335, 337, 348, 353, 359, 363, 369, 371, 376, 385, 390, 390, 409, 410, 424, 430, 436, 442, 457, 467, 489, 495, 497, 507, 554, 562, 639, 640, 707, 711, 726, 747, 773, 806, 826, 830, 830, 838, 873, 874, 979, 999, 1000, 1004], "q = (0, 1/2, 0)": [66, 85, 94, 100, 128, 130, 139, 142, 147, 155, 166, 167, 168, 174, 180, 190, 199, 202, 212, 221, 225, 230, 235, 235, 240, 250, 255, 261, 262, 278, 282, 298, 301, 303, 313, 321, 327, 331, 333, 342, 347, 353, 354, 361, 376, 377, 383, 391, 398, 404, 419, 423, 434, 436, 440, 454, 459, 468, 482, 499, 529, 559, 563, 597, 605, 689, 696, 711, 743, 786, 796, 823, 827, 835, 860, 879, 912, 973, 974, 1008, 1010], "q = (0, 1/2, 1/2)": [85, 88, 92, 101, 117, 118, 124, 141, 151, 155, 158, 164, 175, 188, 195, 199, 204, 205, 216, 216, 218, 229, 236, 239, 251, 252, 257, 261, 269, 276, 282, 290, 293, 301, 310, 316, 327, 329, 336, 349, 353, 356, 369, 370, 372, 374, 384, 388, 393, 400, 408, 428, 430, 439, 448, 452, 461, 489, 489, 493, 501, 544, 549, 646, 650, 679, 680, 719, 732, 788, 794, 824, 830, 851, 854, 876, 882, 980, 997, 997, 1002], "q = (1/2, 1/2, 0)": [105, 112, 130, 137, 141, 143, 150, 152, 158, 159, 170, 176, 177, 180, 183, 191, 195, 198, 213, 217, 222, 227, 229, 240, 252, 254, 264, 266, 269, 274, 281, 288, 295, 298, 302, 306, 315, 328, 330, 335, 347, 350, 354, 357, 363, 377, 378, 383, 388, 402, 404, 405, 431, 435, 441, 465, 472, 480, 486, 502, 532, 543, 558, 586, 594, 678, 687, 717, 750, 781, 799, 835, 846, 850, 862, 880, 925, 975, 980, 1000, 1016], "q = (1/2, 0, 1/2)": [111, 114, 123, 124, 132, 135, 153, 157, 161, 163, 168, 174, 186, 188, 196, 197, 199, 205, 206, 220, 222, 230, 233, 240, 242, 248, 262, 263, 275, 283, 287, 288, 293, 294, 305, 305, 320, 323, 333, 334, 343, 347, 356, 361, 367, 370, 374, 377, 382, 398, 408, 416, 418, 443, 448, 469, 471, 490, 491, 499, 500, 548, 551, 610, 611, 660, 665, 727, 747, 807, 817, 836, 842, 866, 870, 880, 887, 983, 987, 1004, 1006], "q = (1/2, 0, 0)": [114, 115, 119, 131, 140, 141, 145, 150, 163, 164, 173, 174, 175, 180, 181, 186, 196, 199, 205, 205, 225, 234, 238, 242, 244, 259, 260, 270, 274, 275, 285, 288, 306, 306, 308, 312, 316, 326, 330, 332, 341, 344, 359, 365, 366, 370, 374, 376, 381, 394, 397, 417, 422, 424, 450, 460, 476, 477, 487, 507, 520, 544, 562, 590, 595, 674, 688, 707, 758, 808, 815, 831, 836, 863, 870, 891, 893, 976, 980, 1001, 1018], "q = (1/2, 1/2, 1/2)": [117, 121, 130, 133, 134, 141, 148, 151, 158, 163, 166, 173, 179, 189, 193, 197, 200, 205, 209, 218, 219, 228, 234, 240, 241, 247, 251, 254, 276, 277, 282, 286, 291, 294, 308, 315, 318, 324, 336, 336, 338, 342, 354, 356, 371, 373, 381, 385, 387, 404, 409, 421, 424, 448, 453, 463, 467, 492, 494, 497, 499, 544, 548, 609, 615, 665, 666, 734, 743, 781, 800, 834, 842, 853, 855, 903, 903, 982, 986, 1004, 1004]}, "dispersion_cm-1": {"(ζ, 0, 0)": {"ζ = 0": [0, 0, 0, 112, 130, 142, 142, 144, 153, 157, 173, 179, 185, 186, 194, 196, 201, 202, 205, 216, 227, 232, 235, 241, 243, 253, 253, 259, 267, 267, 275, 286, 303, 307, 315, 317, 322, 328, 334, 344, 348, 350, 357, 367, 370, 376, 385, 391, 391, 402, 420, 422, 426, 437, 437, 452, 461, 469, 482, 502, 533, 545, 572, 594, 610, 675, 722, 739, 745, 778, 806, 810, 825, 840, 868, 878, 922, 971, 974, 1004, 1025], "ζ = 1/4*": [62, 67, 106, 123, 133, 142, 148, 152, 158, 163, 169, 173, 176, 177, 182, 193, 201, 205, 214, 218, 221, 222, 228, 232, 247, 252, 259, 265, 272, 280, 285, 287, 301, 308, 313, 316, 317, 327, 333, 342, 348, 350, 356, 361, 368, 371, 378, 386, 388, 396, 407, 417, 425, 433, 442, 456, 468, 474, 485, 504, 526, 544, 568, 591, 603, 673, 702, 719, 752, 800, 811, 821, 835, 848, 873, 875, 913, 974, 976, 1003, 1022], "ζ = 1/2": [114, 115, 119, 131, 140, 141, 145, 150, 163, 164, 173, 174, 175, 180, 181, 186, 196, 199, 205, 205, 225, 234, 238, 242, 244, 259, 260, 270, 274, 275, 285, 288, 306, 306, 308, 312, 316, 326, 330, 332, 341, 344, 359, 365, 366, 370, 374, 376, 381, 394, 397, 417, 422, 424, 450, 460, 476, 477, 487, 507, 520, 544, 562, 590, 595, 674, 688, 707, 758, 808, 815, 831, 836, 863, 870, 891, 893, 976, 980, 1001, 1018]}, "(0, ζ, 0)": {"ζ = 0": [0, 0, 0, 112, 130, 140, 142, 144, 146, 153, 173, 179, 184, 186, 193, 194, 196, 202, 204, 216, 227, 235, 236, 240, 243, 247, 253, 258, 267, 272, 275, 291, 302, 307, 315, 318, 322, 328, 334, 340, 348, 350, 357, 367, 370, 376, 387, 391, 399, 404, 420, 426, 431, 437, 438, 452, 461, 469, 482, 502, 533, 545, 579, 594, 610, 675, 699, 722, 745, 772, 810, 813, 825, 840, 861, 878, 910, 971, 974, 1004, 1015], "ζ = 1/4*": [40, 47, 79, 115, 119, 125, 136, 141, 151, 158, 167, 176, 179, 184, 190, 194, 197, 203, 209, 216, 226, 230, 233, 239, 245, 249, 253, 255, 264, 275, 284, 295, 299, 305, 314, 316, 325, 330, 334, 345, 348, 352, 355, 363, 372, 376, 385, 390, 399, 404, 420, 424, 433, 436, 439, 453, 460, 469, 482, 500, 531, 550, 573, 595, 609, 680, 696, 728, 734, 781, 801, 820, 826, 837, 861, 879, 912, 972, 974, 1005, 1014], "ζ = 1/2": [66, 85, 94, 100, 128, 130, 139, 142, 147, 155, 166, 167, 168, 174, 180, 190, 199, 202, 212, 221, 225, 230, 235, 235, 240, 250, 255, 261, 262, 278, 282, 298, 301, 303, 313, 321, 327, 331, 333, 342, 347, 353, 354, 361, 376, 377, 383, 391, 398, 404, 419, 423, 434, 436, 440, 454, 459, 468, 482, 499, 529, 559, 563, 597, 605, 689, 696, 711, 743, 786, 796, 823, 827, 835, 860, 879, 912, 973, 974, 1008, 1010]}, "(0, 0, ζ)": {"ζ = 0": [0, 0, 0, 112, 130, 140, 142, 144, 145, 153, 174, 179, 186, 186, 190, 194, 196, 202, 207, 216, 227, 232, 235, 240, 243, 249, 253, 257, 267, 269, 275, 282, 307, 309, 315, 322, 328, 333, 334, 348, 350, 357, 363, 367, 371, 376, 389, 391, 394, 404, 420, 422, 426, 437, 452, 459, 461, 482, 487, 502, 527, 545, 563, 610, 663, 698, 721, 722, 745, 773, 810, 812, 825, 840, 842, 868, 878, 974, 994, 1004, 1004], "ζ = 1/4*": [33, 41, 63, 96, 116, 134, 139, 147, 156, 163, 172, 177, 182, 185, 187, 197, 198, 205, 208, 217, 223, 231, 232, 237, 245, 246, 251, 258, 267, 278, 280, 285, 302, 306, 314, 319, 326, 332, 337, 348, 354, 358, 360, 368, 370, 380, 382, 391, 397, 401, 417, 423, 428, 436, 447, 458, 464, 485, 490, 499, 517, 550, 562, 620, 657, 701, 717, 725, 746, 773, 807, 818, 827, 837, 840, 870, 877, 976, 996, 1003, 1004], "ζ = 1/2": [64, 67, 78, 84, 114, 118, 140, 147, 162, 166, 168, 173, 179, 187, 191, 195, 198, 200, 213, 215, 218, 224, 234, 240, 245, 252, 252, 264, 270, 275, 288, 289, 293, 298, 314, 318, 327, 335, 337, 348, 353, 359, 363, 369, 371, 376, 385, 390, 390, 409, 410, 424, 430, 436, 442, 457, 467, 489, 495, 497, 507, 554, 562, 639, 640, 707, 711, 726, 747, 773, 806, 826, 830, 830, 838, 873, 874, 979, 999, 1000, 1004]}}, "density_of_states": {"bin_width_cm-1": 100, "percent_of_modes": [2, 19, 20, 20, 12, 5, 4, 4, 8, 3, 2]}, "mean_frequency_cm-1": 413, "mean_frequency_by_element_cm-1": {"Ni": 222, "V": 376, "O": 457}, "debye_temperature_of_the_mean_frequency_K": 792, "widest_gap_cm-1": 46, "branch_groups": [{"branches": 69, "range_cm-1": [0, 758], "kinetic_energy_percent": {"O": 64, "V": 23, "Ni": 13}}, {"branches": 8, "range_cm-1": [770, 925], "kinetic_energy_percent": {"O": 80, "V": 20}}, {"branches": 4, "range_cm-1": [971, 1033], "kinetic_energy_percent": {"O": 78, "V": 22}}], "zero_point_energy_meV_per_atom": 76.7, "vibrational_free_energy_meV_per_atom": {"50 K": 77, "100 K": 76, "200 K": 69, "298 K": 55, "600 K": -22, "1000 K": -178}, "vibrational_entropy_J_per_K_mol_atoms": {"50 K": 0.6, "100 K": 3.3, "200 K": 10.4, "298 K": 16.8, "600 K": 31.1, "1000 K": 43.1}, "isochoric_heat_capacity_J_per_K_mol_atoms": {"50 K": 1.8, "100 K": 6.6, "200 K": 14.0, "298 K": 17.9, "600 K": 22.5, "1000 K": 24.0}, "isochoric_specific_heat_at_298_K_J_per_g_K": 0.629, "mean_on_site_force_constant_N_per_m": {"Ni": 200, "V": 627, "O": 255}, "rms_displacement_along_one_axis_at_298_K_Å": {"Ni": 0.071, "V": 0.066, "O": 0.084}, "rms_displacement_along_one_axis_at_0_K_Å": {"Ni": 0.04, "V": 0.037, "O": 0.057}, "rms_displacement_by_axis_at_298_K_Å": {"Ni": {"a": 0.074, "b": 0.072, "c": 0.065}, "V": {"a": 0.068, "b": 0.063, "c": 0.066}, "O": {"a": 0.085, "b": 0.084, "c": 0.083}}}, "structure": {"cell": {"a": 4.793, "b": 7.143, "c": 8.793, "alpha": 102.14, "beta": 90.19, "gamma": 94.39}, "sites": [["Ni", "1a", 0, 0, 0], ["Ni", "2i", 0.0081, 0.0132, 0.6671], ["V", "2i", 0.1176, 0.5829, 0.7632], ["V", "2i", 0.4529, 0.7152, 0.107], ["V", "2i", 0.4546, 0.7146, 0.4688], ["O", "2i", 0.111, 0.8236, 0.8013], ["O", "2i", 0.1701, 0.8476, 0.1402], ["O", "2i", 0.1692, 0.8458, 0.4807], ["O", "2i", 0.2077, 0.5251, 0.2541], ["O", "2i", 0.2949, 0.5238, 0.5852], ["O", "2i", 0.2948, 0.526, 0.9225], ["O", "2i", 0.3442, 0.1662, 0.3913], ["O", "2i", 0.3457, 0.1649, 0.9913], ["O", "2i", 0.3654, 0.2114, 0.7001]], "relaxed_in": "r²SCAN+U (U = 2.4 eV on Ni and 1 eV on V)", "starting_structure": "a measured one from the Crystallography Open Database"}, "ground_state": {"method": "r²SCAN+U", "program": "dft", "energy_above_hull_meV_per_atom": 0, "magnetic_order": "ferromagnetic", "kind_of_order_is_decided_in_this_method": false}, "notes_on_the_results": {"notes": ["The zone's boundary is listed only where a wave doubles the cell. The softest mode there has 37% of its kinetic energy on V, 36% on O and 27% on Ni.", "The forces are those of its calculated ferromagnetic order at 0 K.", "The remaining notes are on the crystal's structure and ground state.", "The magnetic order is undecided, since the lowest states are too close to rank with confidence.", "The gap depends on the order: in r²SCAN+U and on the same k-points, another state, with opposed spins and no net moment, has a gap that is 0.09 eV wider."]}, "run_times": {"this_property": ["r²SCAN+U single point, 379 runs (spin-polarised): from 44 s (27 atoms, 96 k-points) to 3.5 min (54 atoms, 48 k-points) on 16 vCPUs, summing to 13 h.", "PBEsol+U single point (27 atoms, 36 k-points, spin-polarised): 8 s on 16 vCPUs (AMD EPYC).", "PBEsol+U single point (27 atoms, 160 k-points, spin-polarised): 76 s on 4 vCPUs (Intel Xeon 6975P-C).", "PBEsol+U relaxation (27 atoms, 36 k-points, spin-polarised, 6 steps): 53 s on 4 vCPUs (Intel Xeon 6975P-C).", "PBEsol+U single point with band energies (27 atoms, 160 k-points, bands at 130 k-points, spin-polarised): 3.2 min on 4 vCPUs (Intel Xeon Platinum 8488C).", "PBEsol+U single point with band energies, 2 runs (27 atoms, 160 k-points, spin-polarised): 42 s (bands at 51 k-points) and 54 s (bands at 30 k-points) on 16 vCPUs.", "PBEsol+U DFPT permittivity and Born charges with their ground state (27 atoms, 60 k-points, 160-point k-mesh for the field's response in a reduced basis, spin-polarised): 6.7 min on 32 vCPUs (AMD EPYC).", "phonopy, phonon spectrum and thermal properties from given force constants (27 atoms): 50 s on 4 vCPUs (Intel Xeon).", "phonopy, phonon density of states from given force constants (27 atoms): 18 s on 4 vCPUs (Intel Xeon).", "phonopy, phonon dispersion from given force constants (27 atoms): 2 s on 4 vCPUs (Intel Xeon).", "Together these used 217 vCPU-hours."]}}